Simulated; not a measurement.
{"formula": "BaIr3Si2", "space_group": "P6/mmm", "property": "optical response and colour of a metal", "method": {"name": "r²SCAN", "program": "dft", "known_error": "In our tests on 21 metals, its reflectance near 633 nm missed the measured one by 4 percentage points in the median, but by 19 to 28 in copper, TiN and AuAl₂, and in an earlier test by 38 in VN."}, "notes": ["The spectrum is that of independent particles, without local fields or spin–orbit coupling. The free electrons' damping isn't calculated, but taken as 0.1 eV. The transitions between bands are smeared by 0.1 eV, and their lifetimes, which would smooth peaks and dips, are left out.", "A reflectance is a flat surface's at normal incidence, and the colour is that of its mirror reflection in daylight. They and ε are means over polarisations. The film is free-standing and has that mean ε, and the sunlight is AM1.5G. The sphere is far smaller than the wavelength, and a value for a range is a mean over photon energy.", "The lowest plasmon is taken as the first energy at which ε₁ rises through zero with an ε₂ under 2, or under 5 if that zero is sharp. The strongest peak of energy loss can lie far higher. Over 8 eV ε₁ often grazes zero, so the plasmon can be many eV wide, and another zero could have counted. Its energy hasn't been tested against measurement."], "values": {"unscreened_plasma_energy_of_free_electrons_eV": 5.18, "least_unscreened_plasma_energy_over_polarisations_eV": 2.96, "polarisation_of_plasmon_and_onset": "along c", "lowest_plasmon_eV": 12.69, "interband_onset_eV": null, "reflectance_percent": {"450 nm": 53, "550 nm": 59, "633 nm": 61, "650 nm": 61}, "permittivity_at_633_nm": {"ε1": -2.6, "ε2": 12}, "interband_ε2": {"0.5 eV": 85, "0.75 eV": 46, "1 eV": 24, "1.25 eV": 20, "1.5 eV": 16, "2 eV": 12, "3 eV": 8.4, "5 eV": 6.2}, "plasmonic_quality_−ε1/ε2_at_633_nm": 0.21, "colour_CIELAB": {"L*": 81, "a*": -2, "b*": 6, "C*": 6}, "sunlight_absorbed_by_an_opaque_piece_percent": 37, "daylight_through_a_10_nm_film_percent": 34, "width_of_hyperbolic_range_eV": 0.0, "absorption_of_a_small_sphere_in_water_um2_per_um3": {"400 to 700 nm": 23, "700 to 1350 nm": 4.3}, "mean_interband_ε2_from_800_to_2500_nm": 33}, "structure": {"cell": {"a": 5.816, "c": 3.577}, "sites": [["Ba", "1a", 0, 0, 0], ["Ir", "3g", 0.5, 0, 0.5], ["Si", "2c", "1/3", "2/3", 0]], "relaxed_in": "r²SCAN", "starting_structure": "a calculated one from the Alexandria database"}, "ground_state": {"method": "r²SCAN", "program": "dft", "energy_above_hull_meV_per_atom": 73, "magnetic_order": "none"}, "notes_on_the_results": {"notes": ["The free electrons' plasma energy is 5.18 eV (3.0 across c and 7.9 along c). The plasmon is given for light polarised along c, where the crystal conducts best. That polarisation's ε₁ first rises through zero at 3.61 eV, but with an ε₂ of 4.9 that is too damped to count as a plasmon. With such a loss a zero counts only if its width is under a fifth of its energy, and this one's width is 2.20 eV. The lowest zero that is sharp, or has little loss, is the plasmon at 12.69 eV.", "For light polarised along c, the ε₂ of the transitions between bands is already over 1 at 0.3 eV, the lowest energy that is looked at, so no onset is given. A clear window, in which it stays under 1 just above the plasmon, is looked for only where the plasmon lies under 5 eV.", "At 633 nm, by axis, ε is 4.6 + 16i across c and −17 + 4.3i along c. Depending on the polarisation, it reflects 46% across c and 89% along c, a contrast of 43 points.", "Between 0.5 and 5 eV, a small sphere of it in water absorbs with its most prominent peak at 2.76 eV, where its cross-section for each volume is 47 μm² per μm³ and ε is −3.4 + 3.2i for the polarisation that absorbs most. The sphere's plasmon needs ε₁ near −3.5 and a small ε₂.", "From 0.86 eV to 2.53 eV, ε₁ is negative for one polarisation and positive for another, and that is the widest of several such stretches. But to count as hyperbolic it has to be larger in size than ε₂ in both, and no such range is 0.05 eV wide. Within that stretch it comes nearest at 2.32 eV, where ε is 5.1 + 16i across c and −9.9 + 3.5i along c."]}, "run_times": {"this_property": ["r²SCAN single point with independent-particle optics (6 atoms, 768 k-points, 89 bands, k·p interpolation between the k-points): 42 s on 4 vCPUs (AMD EPYC)."]}}